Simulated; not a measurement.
{"formula": "BeSiAsP", "space_group": "I2_12_12_1", "property": "point defect", "of": {"defect": "Li on Be's site"}, "method": {"name": "DD-RSH-CAM supercell at one k-point, with the atoms held where r²SCAN left them after a search in PBEsol, and corrected for its size", "program": "VASP 6.6.1, with our DFT code for the band gap and the permittivities, and pydefect 0.10.1 for the correction", "known_error": "Four deep acceptors' levels were 0.4 to 1.2 eV deeper than measured."}, "notes": ["Charges from +1 to −1 were calculated, in a supercell of 48 atoms whose images lie 9.8 Å apart. There, at one mean-value k-point, away from Γ, VASP relaxed eight defect structures with PBEsol, and then, with r²SCAN, the best at each charge that the defect held. A relaxation stops, often at its first step in the second functional, once it is predicted to gain under 4 meV more in the first or 8 meV in the second, and that gain is counted. One that runs out of steps may have up to 50 meV left. The size correction (after Kumagai and Oba) uses a static permittivity of 10.1 to 10.5 by axis.", "Only the nearest neighbours are listed, so longer bonds may be left out.", "A shallow level's depth isn't the hybrid's own, since the model takes its mass and permittivity from the study in r²SCAN.", "The remaining notes are on the crystal's structure and ground state.", "The gap in r²SCAN is typically 20 to 30% too narrow, by our tests."], "caution": "Some of these results are doubtful; see the notes after them.", "structure": {"cell": {"a": 5.221, "b": 5.233, "c": 10.416}, "sites": [["Be", "4c", 0, 0.25, 0.119], ["Si", "4c", 0, 0.25, 0.6213], ["As", "4a", 0.7692, 0, 0.25], ["P", "4b", 0.25, 0.0107, 0]], "relaxed_in": "r²SCAN", "starting_structure": "a calculated one from the Open Quantum Materials Database"}, "values": {"host_band_gap_eV": 1.6, "stable_charges": [0, -1], "transition_levels": [{"charges": "0/-1", "above_valence_band_eV": 0.07, "below_conduction_band_eV": 1.53, "kind": "shallow acceptor"}]}, "ground_state": {"method": "r²SCAN", "program": "our DFT code", "energy_above_hull_meV_per_atom": 8, "magnetic_order": "none"}, "notes_on_the_results": {"notes": ["VASP then ran DD-RSH-CAM on two of the defect's structures and on the perfect cell, with the atoms held. Those are the states that were stable in r²SCAN or might become so, and the hybrid hasn't tested any other charge. The valence-band top is the perfect cell's highest level, moved by r²SCAN's step from its k-point to the true top, and the gap of 1.6 eV is DD-RSH-CAM's by our DFT code. DD-RSH-CAM's share of exact exchange falls from 100% at short range to 11% at long range, which is the inverse of the crystal's electronic permittivity, and is half way between at 0.4 Å.", "As the Fermi level rises through the gap, the defect's charge goes from 0 to −1. (0/−1) is shallow: no deeper state of its hole was found, and a hydrogen-like model with a calculated band mass of 0.5 free-electron masses binds it by roughly 0.065 eV. No positive state was found to be stable in the gap.", "Counting from the valence-band top, the study from r²SCAN's energies, in HSE06's gap of 1.5 eV, has (0/−1) shallow, about 0.065 eV from the valence-band top by a hydrogen-like model.", "At a charge of −1, it has 2 P at 2.33 Å and 2 As at 2.37 Å, where Be had 2 P at 2.19 Å and 2 As at 2.24 Å.", "In DD-RSH-CAM some of the charge is in a band at a charge of 0, so that state is left out.", "These further numbers aren't settled. A state at a charge of 0 isn't counted, since some of the charge is in a band. If it is counted, then by DD-RSH-CAM's own states, at 0 and −1, (0/−1) lies 0.39 eV above the valence-band top. The energy of so spread a hole depends on the cell. At its one k-point, the perfect crystal's highest filled level lies 0.13 eV below the valence-band top, and the hole gains up to 0.21 eV by exchange with itself.", "Another form of this crystal is 5 meV per atom lower, so this one may be unstable to a distortion that this supercell can't hold."]}, "run_times": {"this_property": ["Our DFT code, r²SCAN DFPT permittivity and Born charges with their ground state (8 atoms, 144 k-points, 9×9×9 k-mesh for the density and further k-points of its own for the field's response): 28 s on 16 vCPUs (AMD EPYC).", "Our DFT code, RPA@r²SCAN dielectric matrix at one q-point with its ground state (8 atoms, 9 k-points, 1,277 empty bands, 150 eV screening cutoff): 27 s on 16 vCPUs (AMD EPYC).", "Our DFT code, DD-RSH-CAM single point (8 atoms, 5×5×5 k-mesh): 47 s on 16 vCPUs (AMD EPYC).", "Our DFT code, DD-RSH-CAM's screened stand-in single point with band energies, 2 runs (8 atoms, 5×5×5 k-mesh): 45 s (bands at 1 k-point) and 54 s (bands at 2 k-points) on 16 vCPUs (AMD EPYC).", "Our DFT code, r²SCAN single point (8 atoms, 72 k-points): 6 s on 4 vCPUs (AMD EPYC).", "Our DFT code, HSE06 single point with band energies, 2 runs (8 atoms, 5×5×5 k-mesh): 47 s (bands at 2 k-points) and 49 s (bands at 1 k-point) on 16 vCPUs (AMD EPYC).", "Our DFT code, r²SCAN single point with band energies (8 atoms, 128 k-points, bands at 4 k-points): 9 s on 4 vCPUs (AMD EPYC).", "Our DFT code, r²SCAN DFPT Γ-point phonons, permittivity and Born charges with their ground state (8 atoms, 144 k-points, 9×9×9 k-mesh for the density and further k-points of its own for the field's response): 36 s on 16 vCPUs (AMD EPYC).", "pydefect, finite-size charge corrections, 8 runs: 1 to 3 s each on 4 vCPUs (AMD EPYC), summing to 16 s.", "Its runs, timed or not, include those on the perfect crystal, and the semilocal search for the defect's structures."]}}